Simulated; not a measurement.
{"title": "MeOH breaking the Si–O back bond of (*O)₂SiF₂, on α-quartz SiO₂(0001) with 9.7 geminal silanols per nm²", "sort": "cleavage of a back bond", "process": "chemical etching, by neutral molecules or atoms in a vacuum, with no ions, light or solvent", "equation": "(*O)₂SiF₂ + MeOH(g) → (*O)SiF₂(OCH₃) + *OH", "notation": "A star marks an atom that is bound to the rest of the solid, a dot a dangling bond, and (g) one molecule or atom in the gas.", "surface": "α-quartz SiO₂(0001) with 9.7 geminal silanols per nm². On the reacting Si atom, F and F took the place of OH and OH.", "molecules": ["MeOH, methanol"], "series": [{"series": "A molecule breaks one of a surface atom's bonds (the proton's relay: none; the surface: α-quartz SiO₂(0001) with 9.7 geminal silanols per nm²; the site: 1; the bond: to *O (a back bond); the atom's end groups: F₂; the atom's bonds to the solid: 2)", "what_changes": "the etchant", "here": "MeOH"}, {"series": "A molecule breaks one of a surface atom's bonds (the etchant: MeOH; the proton's relay: none; the surface: α-quartz SiO₂(0001) with 9.7 geminal silanols per nm²; the site: 1; the atom's end groups at first: F₂; the kind of bond: one to the solid; the earlier steps' gas: HF)", "what_changes": "the number of earlier steps on that atom", "here": "0, (*O)₂SiF₂, bond to *O (a back bond)"}], "method": {"slab": "The slab was cut from the bulk crystal, with five planes of Si. Its lowest layers are held at the bulk's places, and their cut bonds are capped with OH. Its top was annealed with the learned potential PET-MAD-S 1.6, and r²SCAN+rVV10 then chose among several forms. For this record DFT relaxed all but the 56 held atoms of the slab's 145 (Si₃₅H₂₆O₈₂F₂), in a periodic cell of 12.88 by 12.88 Å at 120° (1.44 nm²) that is 27.5 Å high. The cell's sides and the held atoms' places were set beforehand, with our DFT code, another plane-wave PAW code.", "dft": "Plane-wave PAW DFT in VASP 6.6.1, with a cutoff of 500 eV, the Γ point alone, Gaussian smearing of 0.01 eV and a dipole correction. Each gas is one molecule in a box, at the same cutoff. The PAW datasets are VASP's C_GW_new, F_GW_new, H_GW, O_GW_new and Si, whose projectors are applied in real space on slabs. Structures were converged on r²SCAN+rVV10's own forces, to 0.03 eV/Å unless a doubt says otherwise, by our optimiser, in which a learned potential only chooses the next point. Each energy is then a single point from a fresh start, with its total moment held at a whole number. Where a closed shell on a slab had orbitals that polarise easily, or a narrow gap, a start with opposed moments was tried too, and a triplet if that won, if the gap was narrow or, in r²SCAN+rVV10, if one atom had filled and empty levels close together. A molecule with a small gap was tried at other total moments. Other methods began from r²SCAN+rVV10's moments, and on a slab kept an open shell's total. The lowest state is given, and that search can miss a lower one. The values in HSE06-D3(BJ), rev-vdW-DF2 and RPBE are such single points on r²SCAN+rVV10's structures, and not those methods' own minima or saddles. RPBE has no dispersion term, so can put a state that dispersion binds, as it does a large adsorbed molecule, far too high. Short launches in RPBE start each run, seed its spins, and print the charges of r²SCAN+rVV10's orbitals, which they then hold still. Their energies and forces, of which VASP can warn, aren't used. HSE06's exact exchange is on VASP's coarser grid (PRECFOCK = Fast), which by an estimate puts about 1% of such cases off by 0.02 to 0.05 eV, or over 10% of a small value.", "search": "Paths were searched with the potential PET-MAD (PET-MAD-S 1.6, learned from r²SCAN without spin), with D3(BJ) added. From 2 choices of reacting atoms it relaxed 177 poses with the bonds half made, tried to climb from 26 of them to saddles, and drove the bonds from 16 other starts, and found 40 paths, repeats included. 5 of the lowest paths were then tried in DFT. The record gives one that runs downhill from the gas if there is one, and otherwise the lowest, preferring those without side reactions. Each saddle has a negative curvature in DFT, and was followed down on both sides. A lower path, or another reaction altogether, may exist. Any barrier between the gas and the path's start wasn't searched for in DFT. Beside those counts, a second search from 37 new starts, with another learned potential, offered DFT two further paths. The path that is given came from it. The lowest product was also sought by a second search, from new starts.", "clusters": "A value “on a cluster” is the slab's in HSE06-D3(BJ), plus the named method's less HSE06-D3(BJ)'s on CH8F2O3Si2, which is cut from each structure around the reacting atoms, with H on its 4 cut bonds. A gas is its own cluster. Those runs are PySCF's, all-electron and scalar-relativistic (X2C), with density fitting and no counterpoise correction. The functionals are in x2c-TZVPPall with added diffuse functions, and the VV10 and rVV10 terms are evaluated on densities that were converged without them. CCSD(T) is on restricted Hartree–Fock orbitals in x2c-TZVPPall, with a frozen core, and without the empty natural orbitals that MP2 and HSE06 hardly fill. MP2 adds those orbitals and the step to x2c-QZVPPall with diffuse functions, without extrapolating. Whatever the cluster leaves out, such as most of a molecule's binding by dispersion, stays the hybrid's. As a test of the cut, the change from r²SCAN+rVV10 to HSE06-D3(BJ) in the barrier differs by 0.01 eV between cluster and slab, or 1% of that value. In six steps of deposition, ωB97M-V's values on a cluster lay a mean 0.07 eV (6%) from its values on the whole slab in our DFT code, mostly binding more, and 0.19 eV (25%) for one adsorption.", "zero_point_terms": "They are harmonic, from the vibrations of 12 atoms at and around the reacting bonds, with all the others held. DFT's are from central differences of 0.03 Å, which soften the turning of an X–H, so that a free H₂'s or HF's reads up to about 200i cm⁻¹. "}, "known_errors": ["Where 17 saddles from the same search were set against experiments, mostly for small molecules on silicon and metals, r²SCAN+rVV10's energy from the gas was off by 0.38 eV on average (70% of their mean size), and too low in 16. Against seven measured activation energies of eliminations from silanes, halodisilanes and germanes in the gas, r²SCAN+rVV10 with zero-point terms was off by 0.18 eV on average (8%), and missed our mark on the changes between like reactions (0.28 eV off, or about 100% of their mean size). On those molecules ωB97M-V (7%) and CCSD(T) (5%) met our marks. The highest step of one atom's removal didn't predict the measured activation energies of eight whole etches of Si and SiO₂, and missed our mark. Three of those, all by halogens or their atoms, had a stage for which no path to a stable product was found, and the other five were off by 0.8 eV on average (about 80%). These checks, and any counts of repeated searches, are from calculations in our DFT code, another code. The quickest 26 of 28 steps that were searched afresh in both codes had the same sort of outcome, though in one a search found only a part of the path. Their r²SCAN+rVV10 barriers and other energies differed by a mean 0.018 eV (under 2%), and by at most 0.05 eV but for two reaction energies (0.13 and 0.28 eV), whose searches probably found different products. The other 2 weren't compared.", "In a random 44 steps with a whole barrier, a harder search from another seed moved that by a mean 0.04 eV (3%), and lowered no highest saddle by over 0.05 eV, but in two it found only a barrier 0.3 or 0.5 eV (5 or 48%) higher. Of eight with a partial or stray path, it lowered one by 1.05 eV (75% of those barriers' mean). Of 11 with no barrier, it gave a saddle in one. ", "Energies are electronic ones, extrapolated to no smearing, with no zero-point, thermal or entropy terms and no spin–orbit coupling. They hold for this slab and coverage, and the slab's size wasn't varied for this case."], "doubts": ["Some of these results are doubtful; see the notes after them."], "reacting_bonds": {"mechanism_searched": "The reacting Si atom gains OCH₃, and the O atom from which it parts gains H.", "site_and_mechanism": "directly", "bonds_to_form": ["Si85–O147", "O77–H151"], "bonds_to_break": ["O147–H151", "Si85–O77"]}, "outcome": "One saddle was found on the path.", "values": [{"quantity": "barrier", "definition": "The energy of the saddle less that of the adsorbed complex. The path itself starts 0.59 eV above the latter, and no barrier between those two was calculated.", "eV": {"r²SCAN+rVV10": 1.27, "CCSD(T) on a cluster": 1.5, "HSE06-D3(BJ)": 1.38, "rev-vdW-DF2": 1.23, "RPBE": 1.65, "ωB97M-V on a cluster": 1.39}, "agreement": "The slab's 3 methods with dispersion span 0.15 eV, or 12% of r²SCAN+rVV10's value.", "zero_point_term_to_add_eV": {"r²SCAN+rVV10": -0.1}}, {"quantity": "saddle's energy from the gas", "definition": "The energy of the saddle less that of the reactants apart. It's negative where the saddle lies below the gas's level.", "eV": {"r²SCAN+rVV10": 0.43, "CCSD(T) on a cluster": 0.72, "HSE06-D3(BJ)": 0.61, "rev-vdW-DF2": 0.45, "RPBE": 1.34, "ωB97M-V on a cluster": 0.62}, "agreement": "The slab's 3 methods with dispersion agree on the sign, and span 0.18 eV, or 42% of r²SCAN+rVV10's value. RPBE, without dispersion, has the same sign as r²SCAN+rVV10.", "zero_point_term_to_add_eV": {"r²SCAN+rVV10": -0.04}}, {"quantity": "reverse barrier", "definition": "The energy of the saddle less that of the path's end.", "eV": {"r²SCAN+rVV10": 0.75, "CCSD(T) on a cluster": 0.89, "HSE06-D3(BJ)": 0.78, "rev-vdW-DF2": 0.7, "RPBE": 0.88, "ωB97M-V on a cluster": 0.86}, "agreement": "The slab's 3 methods with dispersion span 0.08 eV, or 11% of r²SCAN+rVV10's value.", "zero_point_term_to_add_eV": {"r²SCAN+rVV10": -0.08}}, {"quantity": "adsorption energy", "definition": "The energy of the adsorbed complex less that of the reactants apart. It's negative where the gas binds, before it reacts. Only places near the reacting sites were searched.", "eV": {"r²SCAN+rVV10": -0.84, "CCSD(T) on a cluster": -0.78, "HSE06-D3(BJ)": -0.77, "rev-vdW-DF2": -0.78, "RPBE": -0.3, "ωB97M-V on a cluster": -0.78}, "agreement": "The slab's 3 methods with dispersion agree on the sign, and span 0.07 eV, or 8% of r²SCAN+rVV10's value. RPBE, without dispersion, has the same sign as r²SCAN+rVV10.", "zero_point_term_to_add_eV": {"r²SCAN+rVV10": 0.06}}, {"quantity": "reaction energy", "definition": "The energy of the path's end less that of the reactants apart. It's negative where the step releases energy. The product is the minimum in which this path ends, and may not be the lowest.", "eV": {"r²SCAN+rVV10": -0.32, "CCSD(T) on a cluster": -0.17, "HSE06-D3(BJ)": -0.18, "rev-vdW-DF2": -0.24, "RPBE": 0.47, "ωB97M-V on a cluster": -0.24}, "agreement": "The slab's 3 methods with dispersion agree on the sign, and span 0.14 eV, or 44% of r²SCAN+rVV10's value. RPBE, without dispersion, has the opposite sign to r²SCAN+rVV10.", "zero_point_term_to_add_eV": {"r²SCAN+rVV10": 0.05}}], "rate_constants": {"about": "log₁₀ of rates in s⁻¹ over one saddle at one site, by harmonic transition-state theory. Each takes its method's energies, and r²SCAN+rVV10's quantum vibrations of the atoms that the zero-point terms cover, with those under 50 cm⁻¹ raised to that. The spread is that of the methods with dispersion. It isn't the whole error, since tunnelling, other paths, anharmonic motion and the other atoms' entropy are left out. None is given where a barrier is too low for the theory, or from a molecule that the method binds by under 3kT. They haven't been checked against measurements, and aren't rates of growth or etching.", "tables": [{"of": "From the gas over the saddle. It's for a free site and an ideal gas at 1 Torr, and holds while adsorbed molecules mostly desorb again. None is given where they would mostly fill the site.", "rates": [{"celsius": 250, "log10_per_second": {"r²SCAN+rVV10": -3.2, "CCSD(T) on a cluster": -6.0, "HSE06-D3(BJ)": -4.9, "rev-vdW-DF2": -3.4, "RPBE": -12.0, "ωB97M-V on a cluster": -5.0}, "spread_in_decades": 2.8}, {"celsius": 600, "log10_per_second": {"r²SCAN+rVV10": -1.4, "CCSD(T) on a cluster": -3.1, "HSE06-D3(BJ)": -2.5, "rev-vdW-DF2": -1.6, "RPBE": -6.7, "ωB97M-V on a cluster": -2.5}, "spread_in_decades": 1.7}]}, {"of": "From the adsorbed complex over the saddle. The molecule can desorb instead, so this doesn't rank gases by how readily they react.", "rates": [{"celsius": 25, "log10_per_second": {"r²SCAN+rVV10": -8.3, "CCSD(T) on a cluster": -12.2, "HSE06-D3(BJ)": -10.2, "rev-vdW-DF2": -7.7, "RPBE": -14.7, "ωB97M-V on a cluster": -10.4}, "spread_in_decades": 4.5}, {"celsius": 250, "log10_per_second": {"r²SCAN+rVV10": 0.1, "CCSD(T) on a cluster": -2.1, "HSE06-D3(BJ)": -1.0, "rev-vdW-DF2": 0.5, "RPBE": -3.6, "ωB97M-V on a cluster": -1.1}, "spread_in_decades": 2.6}, {"celsius": 600, "log10_per_second": {"r²SCAN+rVV10": 4.6, "CCSD(T) on a cluster": 3.2, "HSE06-D3(BJ)": 3.9, "rev-vdW-DF2": 4.8, "RPBE": 2.4, "ωB97M-V on a cluster": 3.9}, "spread_in_decades": 1.6}]}, {"of": "Backwards from the path's end over the saddle.", "rates": [{"celsius": 25, "log10_per_second": {"r²SCAN+rVV10": 0.6, "CCSD(T) on a cluster": -1.8, "HSE06-D3(BJ)": 0.1, "rev-vdW-DF2": 1.6, "RPBE": -1.5, "ωB97M-V on a cluster": -1.2}, "spread_in_decades": 3.4}, {"celsius": 250, "log10_per_second": {"r²SCAN+rVV10": 5.4, "CCSD(T) on a cluster": 4.0, "HSE06-D3(BJ)": 5.1, "rev-vdW-DF2": 6.0, "RPBE": 4.2, "ωB97M-V on a cluster": 4.4}, "spread_in_decades": 2.0}, {"celsius": 600, "log10_per_second": {"r²SCAN+rVV10": 8.0, "CCSD(T) on a cluster": 7.1, "HSE06-D3(BJ)": 7.8, "rev-vdW-DF2": 8.3, "RPBE": 7.2, "ωB97M-V on a cluster": 7.3}, "spread_in_decades": 1.2}]}]}, "notes": ["A separate search over sites and conformers found no product of this equation alone that lies more than 0.05 eV below this path's."], "states": {"about": "All of these are r²SCAN+rVV10's, unless a key names another method. An atom's number is its place in the cell, and a bonded neighbour is any atom within about 1.3 times the sum of the covalent radii, which at a saddle can be a mere contact. Energies count from the surface before the step, with any arriving gas far away. An imaginary wavenumber is from DFT's curvature along a direction that the optimiser's model gave, so its size is roughly a lower limit. Stiff vibrations are the harmonic ones above 1300 cm⁻¹, of the atoms around the reacting bonds alone. A slab's gap and edges are those of the whole thin slab at its k-points, surface states and underside included, so they aren't the material's own. Where a molecule has no bound empty level, its LUMO is a state of its box. The dipole is the whole cell's, and is positive where its positive end is on top. Bader's charges are from VASP's smooth valence density, in basins that critic2 found, and in tests lay up to 0.23 e from those of our DFT code (about 6% of Si's, and 10% of H's). ", "in_order": [{"state": "the surface before the step", "is": "a minimum", "lengths_Å": {"Si85–O77": 1.59}, "bonded_neighbours_Å": {"O77": "Si85 1.59, Si70 1.63", "Si85": "F145 1.58, F144 1.58, O77 1.59, O78 1.60"}, "bader_charges_e": {"O77": -1.62, "Si85": 3.27}, "gap_eV": {"r²SCAN+rVV10": 6.22, "HSE06-D3(BJ)": 7.41}, "band_edges_from_the_vacuum_eV": {"r²SCAN+rVV10": {"highest_filled": -8.17, "lowest_empty": -1.95}, "HSE06-D3(BJ)": {"highest_filled": -9.1, "lowest_empty": -1.69}}, "dipole_e_Å": -0.09, "angles_deg": {"Si85–O77–Si70": 140}}, {"state": "the arriving gas", "is": "a molecule of CH₄O", "lengths_Å": {"O147–H151": 0.96}, "stiff_vibrations_per_cm": [1369, 1464, 1487, 1501, 2985, 3039, 3116, 3801], "bonded_neighbours_Å": {"O147": "H151 0.96, C146 1.42", "H151": "O147 0.96"}, "bader_charges_e": {"O147": -1.17, "H151": 0.61}, "homo_lumo_gap_eV": {"r²SCAN+rVV10": 6.37, "HSE06-D3(BJ)": 7.04}}, {"state": "the adsorbed complex", "is": "a minimum off the path, the lowest that was found with the gas whole, which may lie at another site", "energy_eV": -0.84, "lengths_Å": {"O147–H151": 0.97, "O147–H127": 1.66, "H151–O125": 2.1}, "stiff_vibrations_per_cm": [1390, 1466, 1478, 1501, 3009, 3077, 3118, 3651], "bonded_neighbours_Å": {"O125": "H131 0.97, Si91 1.63", "H127": "O121 1.00", "O147": "H151 0.97, C146 1.43", "H151": "O147 0.97"}, "bader_charges_e": {"O125": -1.49, "H127": 0.7, "O147": -1.22, "H151": 0.67, "sum over the atoms from the gas": 0.03}, "gap_eV": {"r²SCAN+rVV10": 5.6, "HSE06-D3(BJ)": 6.78}, "dipole_e_Å": 0.1}, {"state": "the path's start", "is": "a minimum", "energy_eV": -0.25, "lengths_Å": {"Si85–O147": 1.84, "O77–H151": 2.31, "O147–H151": 1.01, "Si85–O77": 1.7}}, {"state": "the saddle", "is": "a saddle", "energy_eV": 0.43, "lengths_Å": {"Si85–O147": 1.76, "O77–H151": 1.27, "O147–H151": 1.19, "Si85–O77": 1.87}, "angles_deg": {"H151–O147–Si85": 83, "O77–Si85–O147": 74, "O147–H151–O77": 126, "Si85–O77–H151": 76}, "imaginary_wavenumber_per_cm": 1093, "stiff_vibrations_per_cm": [1459, 1481, 1486, 1914, 3055, 3152, 3169], "bonded_neighbours_Å": {"O77": "Si70 1.64, Si85 1.87", "Si85": "F145 1.59, F144 1.65, O78 1.60, O147 1.76, O77 1.87", "O147": "H151 1.19, C146 1.45, Si85 1.76", "H151": "O147 1.19"}, "bader_charges_e": {"O77": -1.54, "Si85": 3.27, "O147": -1.33, "H151": 0.66, "sum over the atoms from the gas": -0.04}, "gap_eV": {"r²SCAN+rVV10": 6.29, "HSE06-D3(BJ)": 7.49}, "dipole_e_Å": 0.17}, {"state": "the path's end", "is": "a minimum", "energy_eV": -0.32, "lengths_Å": {"Si85–O147": 1.62, "O77–H151": 0.97, "O147–H151": 2.33, "Si85–O77": 2.67}, "stiff_vibrations_per_cm": [1473, 1480, 1485, 3031, 3118, 3147, 3679], "bonded_neighbours_Å": {"O77": "H151 0.97, Si70 1.63", "Si85": "F145 1.57, F144 1.60, O78 1.59, O147 1.62", "O147": "C146 1.45, Si85 1.62", "H151": "O77 0.97"}, "bader_charges_e": {"O77": -1.47, "Si85": 3.26, "O147": -1.39, "H151": 0.67, "sum over the atoms from the gas": -0.1}, "gap_eV": {"r²SCAN+rVV10": 6.29, "HSE06-D3(BJ)": 7.48}, "dipole_e_Å": 0.19}]}, "structures": {"about": "Positions in Å of the reacting groups and the atoms that hold them, with the vacuum along +z. The minima and saddles are r²SCAN+rVV10's. The slab is periodic in its plane, so two bonded atoms may be printed a cell apart.", "the path's start": "Si70 -5.92 9.07 12.53; O77 -5.00 10.24 13.13; O78 -2.74 11.14 13.68; Si85 -3.86 10.18 14.38; F144 -3.01 10.22 15.82; F145 -3.66 8.59 14.31; C146 -5.27 10.96 16.86; O147 -5.22 10.88 15.40; H148 -5.13 9.96 17.28; H149 -4.47 11.62 17.19; H150 -6.25 11.36 17.12; H151 -6.17 10.77 15.04", "the saddle": "Si70 -5.97 9.05 12.56; O77 -5.11 10.29 13.22; O78 -2.67 11.06 13.61; Si85 -3.72 10.20 14.47; F144 -2.84 10.16 15.86; F145 -3.70 8.62 14.31; C146 -5.48 10.92 16.60; O147 -5.00 11.12 15.25; H148 -5.91 9.92 16.70; H149 -4.64 11.04 17.27; H150 -6.25 11.67 16.78; H151 -5.60 10.84 14.25", "the path's end": "Si70 -6.02 9.07 12.51; O77 -5.18 10.39 12.98; O78 -2.60 11.19 13.78; Si85 -3.38 10.45 14.95; F144 -2.37 10.38 16.19; F145 -3.64 8.93 14.67; C146 -5.37 10.84 16.67; O147 -4.65 11.29 15.50; H148 -5.82 9.87 16.48; H149 -4.69 10.80 17.53; H150 -6.16 11.56 16.86; H151 -5.74 11.02 13.46"}, "notes_on_the_results": {"doubts": ["The path's start lies 0.59 eV above the adsorbed complex. No path up to it was converged, so a higher saddle may lie there."]}, "run_times": ["search for the lowest product with the learned potential PET-MAD and D3(BJ) (151 atoms): 1,528 s on 16 vCPUs (AMD EPYC).", "search for the step's paths with the learned potential PET-MAD and D3(BJ) (151 atoms): 5,761 s on 16 vCPUs (AMD EPYC).", "starts for a second search with the learned potential PET-MAD and D3(BJ) (151 atoms): 776 s on 8 vCPUs (AMD EPYC).", "searches for saddles and their ends with a learned potential, and not DFT (151 atoms): 73 s on one shared H100.", "single points on a second search's paths with the learned potential PET-MAD and D3(BJ) (151 atoms): 147 s on 4 vCPUs (AMD EPYC).", "first guesses at the step's saddles with the learned potential PET-MAD and D3(BJ) (151 atoms): 611 s on 16 vCPUs (AMD EPYC).", "relaxations with a learned potential, and not DFT (151 atoms): 64 s on one shared H100.", "checks of the proposed structures with the learned potential PET-MAD and D3(BJ) (151 atoms): 22 s on 8 vCPUs (Intel Xeon).", "single points of a molecule or a capped cluster in HSE06-D3(BJ), ωB97M-V, r²SCAN+rVV10, in a triple-zeta basis, in PySCF, 5 runs (6 to 16 atoms): 30 to 106 s each on 8 vCPUs (AMD EPYC, Intel Xeon).", "CCSD(T) of a molecule or a capped cluster in a triple-zeta basis, with MP2 in a quadruple-zeta one, in PySCF, 2 runs (6 to 10 atoms): 15 to 83 s each on 8 vCPUs (AMD EPYC, Intel Xeon).", "CCSD(T) of a molecule or a capped cluster in a triple-zeta basis, with MP2 in a quadruple-zeta one, in PySCF, 3 runs (16 atoms): 379 to 387 s each on 16 vCPUs (AMD EPYC)."]}